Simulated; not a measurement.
{"formula": "V3CrRu4", "space_group": "Pmmm", "property": "magnetic ground state among collinear orders", "method": {"name": "r²SCAN", "program": "dft", "known_error": "On metals of V to Ni other than oxides and halides in our tests, it told rightly whether a magnet has a net moment or is an antiferromagnet in 82 of 96, made strong magnets' net moments 14% too large on average, and gave moments to 13 of 22 that have no magnetic order. Its competing phases and elements may have used any of our builds. Put on one zero, their energies agreed within 0.13 meV per atom in nine of ten, but about one magnetic run in fifty ended in another state."}, "notes": ["The moments are spins alone, and a site's is that within a sphere whose radius is about 0.4 of its atom's shortest bond.", "A label such as V1 counts that element's sites, in the structure's order.", "The polarisation is averaged over about 0.1 eV.", "Moments that are too large can reverse the polarisation's sign, as they do in iron.", "r²SCAN puts the magnetic metals Cr, Fe and Co too low in energy beside many of their compounds, so one that has been made can seem unstable, most of all where that element is among its competing phases.", "In our tests r²SCAN made most magnetic metals' net moments too large, a few by over half. A weak moment can be several times too large, and even a large one may not be real."], "caution": "Some of these results are doubtful; see the notes after them.", "values": {"magnetic_order": "ferromagnetic", "kind_of_order_is_decided_in_this_method": true, "net_moment_μB_per_formula_unit": 4.4, "magnetisation_T": 0.48, "site_moments_μB": {"V1": 0.51, "V2": 0.66, "Cr": 2.83, "Ru1": -0.18, "Ru2": -0.08, "Ru3": -0.17}, "spin_polarisation_at_fermi_level_percent": 66, "list_of_orders": [{"order": "parallel spins", "energy_meV_per_magnetic_atom": 0}, {"order": "spins opposed in none of the Cr–Cr pairs at 3.01 Å, none at 4.24 Å and half at 8.42 Å", "energy_meV_per_magnetic_atom": 10.1}, {"order": "spins opposed in all of the Cr–Cr pairs at 3.01 Å, all at 4.24 Å and none at 8.42 Å", "energy_meV_per_magnetic_atom": 11.3}, {"order": "spins opposed in none of the Cr–Cr pairs at 3.01 Å, none at 4.24 Å and all at 8.42 Å", "energy_meV_per_magnetic_atom": 23}]}, "structure": {"cell": {"a": 3.01, "b": 4.243, "c": 8.417}, "sites": [["V", "1a", 0, 0, 0], ["V", "2r", 0, 0.5, 0.2573], ["Cr", "1c", 0, 0, 0.5], ["Ru", "1f", 0.5, 0.5, 0], ["Ru", "1h", 0.5, 0.5, 0.5], ["Ru", "2s", 0.5, 0, 0.2421]], "relaxed_in": "r²SCAN", "starting_structure": "a calculated one from the Alexandria database"}, "ground_state": {"method": "r²SCAN", "program": "dft", "energy_above_hull_meV_per_atom": 43}, "notes_on_the_results": {"notes": ["By their coarse meshes of k-points, the list's energies can be several meV off.", "This is the lowest state found from 13 collinear starts. The list's distances and energies, per V or Cr atom, are from rougher runs with fewer k-points, on the structure relaxed from parallel spins. With the two compared states relaxed and with the full k-points, the best other state (spins opposed in all of the pairs at 3.01 Å, all at 4.24 Å and none at 8.42 Å) lies 6.2 meV per V or Cr atom higher. The list leaves out further states, from +23 up."]}}